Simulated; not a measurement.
{"formula": "Tb2NiMnO6", "space_group": "P2_1/c", "property": "lattice thermal conductivity", "of": {"temperature_K": 600}, "method": {"name": "the phonons' Boltzmann equation with three-phonon, four-phonon and isotope scattering but none by spins, and wave-like tunnelling between branches, on forces from r²SCAN+U", "program": "Our DFT code, phono3py 4.13 and FourPhonon 1.3, with our own scripts for the force constants", "known_error": "In our test of r²SCAN near 300 K on 44 crystals that are bonded in three dimensions, it lay typically 13% above single crystals' measured values and 50% above polycrystals', and one in ten was off by a factor of 2. None of those was a metal or a magnet, or held hydrogen."}, "notes": ["The crystal is taken as perfectly ordered, and any mixing of its elements on one kind of site, as in a solid solution, would usually lower the conductivity, and greatly if their masses differ widely.", "The conductivity is a mean over directions, for the perfect lattice as it is at 0 K, whether or not that survives to this temperature.", "The force constants were fitted to the forces in 70 randomly displaced supercells, with Born charges found by perturbation theory in our DFT code with PBEsol+U, on the crystal as relaxed in that, with a U of 3.9 eV on Mn and 6.2 eV on Ni.", "The forces are those of the ferromagnetic state that was calculated, at 0 K. Heat that the spins carry is left out, and so is their scattering of phonons. That scattering would lower the lattice's part, above all where the spins are disordered. In our test at 300 K, MnF₂, MnO and MnTe, and NiO and Fe₂O₃ with a U, came out at 0.7 to 1.4 times their measured conductivities, but Cr₂O₃ at 3.4 times.", "The strongest bonds set the cubic forces' share, which says little of a loosely held atom.", "The carriers' medians are weighted by the heat that each mode carries, and that of the free path needn't be the product of the other two. These medians follow whichever modes still carry the heat, so more scattering can raise them.", "Branches are counted from the lowest at each wavevector.", "The phonons' mesh has 315 wavevectors, and a listed mode's share of the heat is that of all its equivalent wavevectors together. The modes nearest Γ also stand for the longer waves that the mesh misses, so their shares, and those of the lowest frequencies, depend on the mesh.", "Tunnelling between branches is in the conductivity, and is left out of the shares of the heat and of the medians.", "The 4f levels of Tb, which scatter phonons and hold heat in a real crystal, are left out.", "The heat capacity and the diffusivity too are the vibrations' alone.", "Wavevectors q are in the reciprocal axes of the conventional cell.", "Our tests of these vibrations against measurement had no crystal with a partly filled 4f shell in the core.", "The remaining notes are on the crystal's structure and ground state.", "Tb is calculated as trivalent, with its 4f electrons held in the core, so their moment and levels are left out. Its PAW file is pslibrary's, regenerated with an added f projector that was set by agreement with VASP.", "Tb's filled 4f level can really lie above the anions' bands, and narrow the gap greatly.", "In our tests on oxides, the gap in r²SCAN with a U missed measured ones by 0.5 eV on average, and was about as often too wide as too narrow.", "r²SCAN+U can choose the wrong magnetic order, or give one to a crystal that really has none."], "structure": {"cell": {"a": 5.236, "b": 5.545, "c": 9.125, "beta": 124.62}, "sites": [["Tb", "4e", 0.2307, 0.0696, 0.7491], ["Ni", "2a", 0, 0, 0], ["Mn", "2d", 0.5, 0, 0.5], ["O", "4e", 0.1543, 0.1887, 0.4501], ["O", "4e", 0.2613, 0.7093, 0.4458], ["O", "4e", 0.3601, 0.0318, 0.2581]], "relaxed_in": "r²SCAN+U (U = 2.4 eV on Ni and 1.7 eV on Mn)", "starting_structure": "a calculated one from the Materials Project"}, "values": {"conductivity_W_per_m_K": 3.6, "conductivity_by_axis_W_per_m_K": {"a": 3.5, "b": 3.4, "c": 3.7}, "principal_conductivities_W_per_m_K": [3.4, 3.5, 3.9], "isotopically_pure_conductivity_W_per_m_K": 3.6, "conductivity_in_100_nm_grains_W_per_m_K": 2.8, "conductivity_by_axis_within_one_100_nm_grain_W_per_m_K": {"a": 2.6, "b": 2.6, "c": 2.8}, "frequency_below_which_heat_is_carried_in_100_nm_grains_cm-1": {"50%": 72, "90%": 260}, "percent_of_heat_by_the_lowest_three_branches_in_100_nm_grains": 69, "lattice_thermal_diffusivity_mm2_per_s": 1.0, "isochoric_heat_capacity_MJ_per_m3_K": 3.54, "heat_carriers": {"median_free_path_nm": 28, "median_speed_km_per_s": 3.0, "median_lifetime_ps": 8.0, "percent_of_heat_capacity_that_carries_half_the_heat": 0.42}, "frequency_below_which_heat_is_carried_cm-1": {"50%": 59, "90%": 212}, "percent_of_heat_by_frequency_cm-1": {"0 to 50": 34, "50 to 100": 47, "100 to 150": 6, "150 to 200": 2, "200 to 250": 4, "250 to 300": 2, "300 to 350": 1, "over 350": 5}, "percent_of_heat_by_branch": {"1": 25, "2": 25, "3": 26, "4": 3, "5": 2, "6": 1, "7 to 60": 18}, "modes_that_carry_the_most_heat": [{"branch": 3, "at": "q = (1/9, 0, 0)", "equivalent_wavevectors": 2, "frequency_cm-1": 53, "speed_km_per_s": 5.8, "lifetime_ps": 17, "percent_of_heat": 4.1}, {"branch": 3, "at": "q = (1/9, 0, −1/5)", "equivalent_wavevectors": 2, "frequency_cm-1": 49, "speed_km_per_s": 5.7, "lifetime_ps": 19, "percent_of_heat": 4.0}, {"branch": 3, "at": "q = (0, 1/7, 1/5)", "equivalent_wavevectors": 4, "frequency_cm-1": 76, "speed_km_per_s": 5.3, "lifetime_ps": 9.4, "percent_of_heat": 3.4}, {"branch": 3, "at": "q = (0, 1/7, 0)", "equivalent_wavevectors": 2, "frequency_cm-1": 49, "speed_km_per_s": 5.4, "lifetime_ps": 13, "percent_of_heat": 3.0}, {"branch": 3, "at": "q = (1/9, 1/7, −1/5)", "equivalent_wavevectors": 4, "frequency_cm-1": 72, "speed_km_per_s": 5.5, "lifetime_ps": 7.3, "percent_of_heat": 2.8}, {"branch": 3, "at": "q = (0, 0, 1/5)", "equivalent_wavevectors": 2, "frequency_cm-1": 55, "speed_km_per_s": 5.8, "lifetime_ps": 11, "percent_of_heat": 2.6}, {"branch": 2, "at": "q = (0, 1/7, 0)", "equivalent_wavevectors": 2, "frequency_cm-1": 32, "speed_km_per_s": 3.6, "lifetime_ps": 25, "percent_of_heat": 2.6}, {"branch": 2, "at": "q = (0, 0, 1/5)", "equivalent_wavevectors": 2, "frequency_cm-1": 35, "speed_km_per_s": 3.8, "lifetime_ps": 23, "percent_of_heat": 2.3}], "heat_capacity_weighted_anharmonic_linewidth_percent_of_frequency": 3.7, "cubic_forces_at_classical_thermal_displacements_percent_of_harmonic": 20, "four_phonon_percent_of_heat_carrying_phonons_scattering": 10, "tunnelling_percent_of_conductivity": 15}, "ground_state": {"method": "r²SCAN+U", "program": "our DFT code", "energy_above_hull_meV_per_atom": 0, "magnetic_order_without_4f_moments": "ferromagnetic"}, "notes_on_the_results": {"notes": ["The direction of the lowest principal value lies along b.", "The conductivity would be 10% higher without four-phonon scattering, and unchanged in the relaxation-time approximation.", "Our own correction for the longest sound waves, which phono3py's mesh samples poorly, gives 16% of the conductivity.", "The grains' walls are taken to scatter every phonon. The conductivity in grains includes 0.53 W/(m K) of tunnelling, which was calculated again with the walls' scattering added to the modes' widths. The values by axis within one grain include tunnelling.", "Tunnelling isn't calculated again for the mean values without four-phonon scattering and with one isotope of each element, but is held at 0.53 W/(m K).", "By the fitted force constants, the lowest optical mode at Γ is 90 cm⁻¹, with 86% of its kinetic energy on Tb; and the lowest mode of the waves that double the cell, at q = (0, 0, 1/2), is 67 cm⁻¹, moving the atoms mostly along a, with 70% of its kinetic energy on Tb and 15% on O. A mode can be low because its atoms are heavy, so these shares needn't show which atom is held most loosely.", "A separate calculation of its harmonic spectrum, by frozen waves, found no imaginary mode at its own wavevectors."]}, "run_times": {"this_property": ["Drawing of randomly displaced supercells: 2 s on 4 vCPUs (AMD EPYC).", "Our DFT code, r²SCAN+U single point, 23 runs (spin-polarised): from 25 s (60 atoms, 6 k-points) to 70 s (100 atoms, 2×2×2 k-mesh) on 16 vCPUs (AMD EPYC), summing to 15 min.", "Our DFT code, r²SCAN+U single point, 3 runs (spin-polarised): from 4 s (60 atoms, 12 k-points) to 5 s (100 atoms, 6 k-points) on one H100 GPU, summing to 13 s.", "Our DFT code, r²SCAN+U single point, 48 runs (spin-polarised): from 39 s (60 atoms, 6 k-points) to 5.4 min (100 atoms, 4 k-points) on 4 vCPUs, summing to 80 min.", "Our DFT code, PBEsol+U single point, 2 runs (20 atoms, spin-polarised): 25 s (48 k-points) and 77 s (200 k-points) on 4 vCPUs (Intel Xeon 6975P-C).", "Our DFT code, PBEsol+U relaxation (20 atoms, 48 k-points, spin-polarised, 5 steps): 2.1 min on 4 vCPUs (Intel Xeon 6975P-C).", "Our DFT code, PBEsol+U single point with band energies (20 atoms, 200 k-points, bands at 116 k-points, spin-polarised): 54 s on 16 vCPUs (AMD EPYC).", "Our DFT code, PBEsol+U single point with band energies, 3 runs (20 atoms, 200 k-points, spin-polarised): from 53 s (bands at 6 k-points) to 2.3 min (bands at 10 k-points) on 4 vCPUs, summing to 4.2 min.", "Our DFT code, PBEsol+U DFPT permittivity and Born charges with their ground state (20 atoms, 72 k-points, 384-point k-mesh for the field's response in a reduced basis, spin-polarised): 6.0 min on 16 vCPUs (AMD EPYC).", "phono3py and FourPhonon, phonon Boltzmann transport with three-phonon scattering and randomly sampled four-phonon processes, after a fit of force constants to given forces (20 atoms, 315 three-phonon q-points): 4.5 min on 16 vCPUs (AMD EPYC).", "Together these used 13 vCPU-hours and 13 s of an H100."]}}